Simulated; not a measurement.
{"material": "amorphous SiO₂/largely crystalline HfO₂ with an oxide layer of Zr, at 10.9×10¹⁴ cations/cm²", "family": "thinner and thicker dipole layers between amorphous silica and largely crystalline hafnia", "design": {"dopant": "Zr", "codopant": null, "share": 50, "cations": 12}, "added_cations_1e14_per_cm2": {"Zr": 10.88}, "method": "Learned potentials made this structure. NEP89 quenched the two films, and PET-MAD relaxed them, and then, with every mass set to 25 u, melted the middle of the stack at 5000 K, held it at 3200 K for 4.5 ps, cooled it to 1400 K in 9 ps and then to 100 K, and relaxed it. r²SCAN at 500 eV (PAW, Γ point, dipole correction) then relaxed it for up to 12 steps, towards 0.12 eV/Å. Atoms tagged 0 stayed where the potentials put them, and those tagged 2 moved as one body. The undoped stacks' and crystalline oxides' values were calculated beforehand in the DFT code, with the same PAW files. A threshold shift is the vacuum step of a blank, which is the same stack with a layer of HfO₂, less this stack's. The blank's layer has as many cations as this one. What HSE06 adds to the blank is taken from a blank with eight. No cell was tested for whether bonds still join the silica to the hafnia.", "check_against_measurements": "At this dose the method failed its check. With La, Al and Y, mean shifts from the blank were 0.37 V off, where predicting no shift gives 0.29, though the three came out in the measured order. From the stack with no layer, which wasn't the check's zero, they were 0.20 V off. The measured values were interpolated or scaled from other doses, and the other elements and quantities are unchecked at this one. No measured shift was compared for Zr.", "limits": "There is no silicon channel, gate metal or fixed charge, and the layer was put at the interface by hand. The potentials have no explicit long-range electrostatics. PET-MAD's energies favour large dipoles more than r²SCAN's do, so it probably exaggerates differences between layers. The slab's free faces can set its gap. The melt's height is fixed by an assumed volume for each oxide, which the added thickness mostly repeats.", "note": "This is one small glass. Its step scatters from glass to glass by 0.6 to 1.2 V, depending on the layer, so only the mean of many is a prediction. A state's shares are as the DFT code divides it among the atoms, and another division would give other shares.", "zero_of_the_shifts": "The blank only adds HfO₂ to HfO₂, which should shift nothing, yet its vacuum step lies 0.41 ± 0.05 V from that of the stack with no layer, for an unknown cause. So the zero of these shifts is unsure by about that much, and those from the blank were mostly more negative than the measured ones. This layer's mean shift is negative from the blank and positive from the stack with no layer, so the calculation doesn't show which way it moves a threshold.", "threshold_shift_of_all_cells_V": {"mean": -0.118, "standard_error": 0.066, "cells": 128, "mean_from_the_stack_with_no_layer": 0.292}, "r2SCAN": {"vacuum_step_hafnia_less_silica_eV": -2.207, "slab_gap_eV": 4.256, "highest_filled_state_shares": {"O": 0.95, "Si": 0.0, "Hf": 0.02, "Zr": 0.03}, "lowest_empty_state_shares": {"O": 0.37, "Si": 0.0, "Hf": 0.19, "Zr": 0.45}, "threshold_shift_V": 0.403, "largest_force_left_eV_per_angstrom": 0.099, "dopants": {"Zr": {"effective_coordination_number": 5.15, "oxygen_bond_angstrom": 2.072, "share_of_its_oxygens_on_Si": 0.39, "share_of_its_oxygens_on_Hf": 0.37}}, "Si_O_Si_bridges": 40, "oxygens_on_one_Si": 16, "O_O_bonds": 0}, "structure_from_the_learned_potentials": {"cell_angstrom": [10.5, 10.5, 31.0], "elements": "O O Si O O O O Si O O O Si O O O Si O Si Si O O O O O O O Si O Si Si O O O Si O O Si O Si O Si O O O O Si O O Si O Si O O O O Si O O Si O O Si Si O O Si Si O Si Si O O O O Hf O O O O O O O O O Hf Hf O Hf Hf O O Hf O Hf O O O Hf O Hf Hf O O O O O O Hf Hf O O O Hf Hf O O Hf O Hf O O Hf O O O Hf O O O O Hf Hf O Hf O O O Hf O O O O Hf Hf O Zr O O Zr O Zr O O Zr O Zr O Zr Zr O O O O Zr Zr O O Zr O O O O O O Zr Zr O O O O", "tags": "100010011000011001001011001001101010111110011001111100111000010011110011221211122212221211122112112121212221221112121211222212211112221121112121111111111111111111111111111111111111", "positions_angstrom": [[6.494, 9.029, 10.136], [10.329, 9.98, 5.708], [3.38, 1.358, 6.411], [6.757, 5.049, 8.605], [0.443, 9.092, 10.311], [6.169, 8.656, 5.908], [4.841, 9.188, 8.09], [3.907, 8.566, 12.162], [2.708, 4.483, 11.636], [3.032, 5.545, 5.483], [8.821, 7.913, 5.784], [7.364, 7.682, 6.452], [7.902, 3.769, 6.636], [8.761, 7.598, 10.402], [3.152, 2.065, 10.579], [0.332, 0.782, 6.527], [10.494, 8.426, 7.817], [4.227, 2.057, 9.39], [10.331, 9.633, 8.906], [9.469, 2.91, 8.632], [9.111, 4.353, 10.964], [4.723, 3.605, 9.232], [4.889, 5.761, 10.603], [5.312, 0.868, 9.667], [10.488, 4.592, 6.928], [1.016, 7.548, 5.518], [10.178, 3.654, 9.97], [3.54, 8.05, 6.146], [9.413, 3.357, 7.072], [3.787, 5.692, 11.824], [3.134, 5.637, 17.306], [0.295, 0.471, 8.13], [0.672, 2.771, 10.921], [10.304, 8.426, 6.186], [3.123, 7.164, 11.858], [1.853, 0.997, 6.091], [9.606, 9.842, 13.753], [7.462, 5.769, 12.726], [3.762, 1.495, 18.27], [7.936, 3.317, 13.209], [2.182, 2.928, 11.539], [9.912, 2.078, 6.204], [6.963, 6.157, 6.148], [6.613, 3.886, 11.005], [0.724, 4.768, 9.377], [3.625, 4.202, 6.249], [1.872, 6.428, 7.649], [2.302, 2.239, 12.999], [7.848, 8.546, 9.438], [4.045, 9.306, 10.714], [5.784, 4.628, 9.849], [1.804, 3.881, 15.569], [3.558, 1.579, 8.018], [3.666, 2.724, 5.56], [4.598, 3.468, 15.392], [5.141, 9.737, 9.611], [5.312, 8.208, 12.936], [4.324, 0.111, 5.944], [2.386, 6.914, 6.165], [5.187, 4.408, 6.617], [7.48, 7.823, 8.051], [9.953, 8.239, 11.342], [4.714, 9.126, 6.489], [2.556, 3.998, 7.473], [0.162, 7.231, 12.361], [7.824, 4.354, 11.969], [5.254, 2.087, 15.721], [10.109, 4.871, 14.115], [6.7, 4.818, 6.994], [1.29, 4.928, 7.885], [6.245, 4.378, 18.03], [8.737, 9.87, 9.139], [6.41, 5.737, 25.452], [1.16, 8.491, 23.692], [1.257, 6.167, 17.966], [1.152, 5.763, 23.501], [2.908, 7.246, 21.334], [9.664, 1.873, 21.349], [0.517, 0.084, 13.792], [4.664, 8.493, 23.68], [4.663, 0.518, 23.495], [6.41, 0.487, 25.448], [10.307, 1.094, 17.85], [2.908, 5.738, 25.446], [9.913, 9.611, 23.989], [8.158, 1.774, 25.085], [2.993, 1.898, 21.657], [8.159, 7.023, 25.082], [1.14, 0.792, 21.379], [4.885, 9.736, 19.895], [9.905, 7.199, 21.755], [4.66, 1.776, 25.079], [4.659, 3.241, 23.69], [4.622, 6.043, 21.377], [6.445, 1.917, 21.277], [9.91, 8.176, 25.517], [4.595, 4.648, 19.909], [8.051, 0.66, 21.398], [6.408, 8.178, 25.504], [2.902, 3.4, 20.254], [4.66, 7.028, 25.074], [6.4, 9.904, 21.913], [6.408, 2.928, 25.513], [9.44, 2.729, 16.062], [1.156, 3.238, 23.689], [9.907, 5.734, 25.452], [8.166, 8.488, 23.692], [6.513, 8.401, 19.777], [9.905, 4.358, 23.982], [9.907, 2.926, 25.51], [6.364, 7.171, 21.407], [7.868, 6.012, 15.504], [6.431, 3.555, 19.923], [2.906, 4.359, 23.982], [9.892, 9.894, 21.834], [2.913, 8.177, 25.503], [9.804, 8.607, 20.16], [9.913, 0.485, 25.461], [9.855, 3.4, 19.965], [10.062, 4.616, 21.673], [2.907, 2.927, 25.509], [2.913, 9.61, 23.978], [8.166, 0.512, 23.504], [4.661, 5.763, 23.497], [6.371, 4.646, 21.786], [1.158, 1.774, 25.081], [2.914, 0.486, 25.446], [8.167, 4.619, 19.991], [4.653, 7.235, 19.448], [1.144, 2.362, 20.076], [4.716, 0.67, 21.386], [6.41, 4.359, 23.984], [8.156, 3.234, 23.689], [1.157, 7.025, 25.081], [6.9, 2.044, 15.796], [4.878, 0.847, 14.683], [8.157, 5.762, 23.5], [1.16, 6.089, 21.395], [8.051, 9.87, 19.841], [2.9, 9.909, 21.678], [1.155, 0.516, 23.5], [0.715, 7.178, 19.662], [6.416, 9.61, 23.978], [8.19, 6.041, 21.412], [7.678, 10.13, 16.778], [8.458, 7.825, 16.574], [10.347, 6.614, 16.555], [3.074, 9.554, 13.14], [6.196, 6.714, 14.004], [8.066, 2.283, 19.114], [0.958, 2.75, 16.858], [2.199, 8.193, 17.946], [4.56, 2.011, 19.635], [8.534, 4.147, 14.899], [6.964, 8.361, 15.052], [0.256, 6.71, 14.322], [2.753, 2.753, 18.085], [3.372, 5.124, 15.204], [2.386, 0.615, 14.088], [9.199, 9.331, 12.284], [6.705, 7.577, 17.836], [5.112, 6.25, 15.734], [4.891, 1.386, 17.156], [5.213, 5.996, 17.758], [8.402, 1.453, 17.31], [8.287, 7.305, 19.816], [8.369, 0.318, 14.132], [3.072, 8.735, 19.827], [1.011, 9.864, 19.832], [1.678, 4.979, 19.755], [1.818, 0.753, 16.116], [9.686, 8.569, 14.847], [2.916, 4.681, 21.907], [9.844, 8.83, 17.915], [1.078, 9.94, 17.656], [6.727, 10.318, 14.995], [2.933, 0.147, 18.55], [4.507, 5.489, 13.299], [0.096, 4.116, 18.11], [2.135, 6.604, 14.662]]}, "structure_after_r2SCAN": {"cell_angstrom": [10.5, 10.5, 31.0], "elements": "O O Si O O O O Si O O O Si O O O Si O Si Si O O O O O O O Si O Si Si O O O Si O O Si O Si O Si O O O O Si O O Si O Si O O O O Si O O Si O O Si Si O O Si Si O Si Si O O O O Hf O O O O O O O O O Hf Hf O Hf Hf O O Hf O Hf O O O Hf O Hf Hf O O O O O O Hf Hf O O O Hf Hf O O Hf O Hf O O Hf O O O Hf O O O O Hf Hf O Hf O O O Hf O O O O Hf Hf O Zr O O Zr O Zr O O Zr O Zr O Zr Zr O O O O Zr Zr O O Zr O O O O O O Zr Zr O O O O", "tags": "100010011000011001001011001001101010111110011001111100111000010011110011221211122212221211122112112121212221221112121211222212211112221121112121111111111111111111111111111111111111", "positions_angstrom": [[6.494, 9.037, 10.136], [10.329, 9.98, 5.708], [3.38, 1.358, 6.411], [6.757, 5.049, 8.605], [0.462, 9.082, 10.293], [6.169, 8.656, 5.908], [4.841, 9.188, 8.09], [3.863, 8.553, 12.072], [2.708, 4.492, 11.513], [3.032, 5.545, 5.483], [8.821, 7.913, 5.784], [7.364, 7.682, 6.452], [7.902, 3.769, 6.636], [8.758, 7.57, 10.352], [3.162, 2.034, 10.552], [0.332, 0.782, 6.527], [10.494, 8.426, 7.817], [4.248, 2.054, 9.372], [10.331, 9.633, 8.906], [9.469, 2.91, 8.632], [9.117, 4.331, 10.934], [4.723, 3.605, 9.232], [4.912, 5.79, 10.532], [5.351, 0.881, 9.642], [10.488, 4.592, 6.928], [1.016, 7.548, 5.518], [10.188, 3.641, 9.949], [3.54, 8.05, 6.146], [9.413, 3.357, 7.072], [3.771, 5.706, 11.704], [3.136, 5.661, 17.114], [0.295, 0.471, 8.13], [0.679, 2.75, 10.889], [10.304, 8.426, 6.186], [3.078, 7.163, 11.718], [1.853, 0.997, 6.091], [9.629, 9.874, 13.628], [7.467, 5.709, 12.663], [3.727, 1.544, 18.028], [7.928, 3.25, 13.132], [2.193, 2.934, 11.47], [9.912, 2.078, 6.204], [6.963, 6.157, 6.148], [6.596, 3.846, 10.968], [0.728, 4.762, 9.375], [3.625, 4.202, 6.249], [1.872, 6.428, 7.649], [2.334, 2.305, 12.95], [7.842, 8.548, 9.427], [4.022, 9.355, 10.666], [5.788, 4.623, 9.825], [1.782, 3.903, 15.384], [3.558, 1.579, 8.018], [3.666, 2.724, 5.56], [4.594, 3.474, 15.225], [5.153, 9.753, 9.59], [5.275, 8.197, 12.816], [4.324, 0.111, 5.944], [2.386, 6.914, 6.165], [5.187, 4.408, 6.617], [7.48, 7.823, 8.051], [9.951, 8.214, 11.271], [4.714, 9.126, 6.489], [2.556, 3.998, 7.473], [0.151, 7.192, 12.27], [7.824, 4.297, 11.906], [5.25, 2.085, 15.509], [10.067, 4.857, 14.042], [6.7, 4.818, 6.994], [1.29, 4.928, 7.885], [6.254, 4.402, 17.786], [8.739, 9.87, 9.149], [6.395, 5.851, 25.182], [1.145, 8.605, 23.422], [1.247, 6.188, 17.749], [1.136, 5.878, 23.231], [2.87, 7.328, 21.077], [9.668, 1.963, 21.114], [0.526, 0.141, 13.612], [4.648, 8.607, 23.41], [4.647, 0.632, 23.225], [6.395, 0.601, 25.178], [10.298, 1.107, 17.661], [2.892, 5.853, 25.176], [9.897, 9.725, 23.72], [8.143, 1.888, 24.815], [2.983, 1.983, 21.397], [8.143, 7.137, 24.812], [1.122, 0.863, 21.108], [4.876, 9.823, 19.639], [9.878, 7.297, 21.515], [4.645, 1.89, 24.809], [4.643, 3.356, 23.42], [4.596, 6.132, 21.112], [6.418, 2.011, 21.038], [9.894, 8.29, 25.247], [4.588, 4.731, 19.638], [8.038, 0.766, 21.114], [6.392, 8.292, 25.234], [2.894, 3.47, 19.996], [4.644, 7.142, 24.804], [6.399, 10.005, 21.644], [6.392, 3.042, 25.244], [9.391, 2.737, 15.936], [1.14, 3.353, 23.419], [9.892, 5.848, 25.182], [8.15, 8.602, 23.422], [6.485, 8.486, 19.519], [9.89, 4.472, 23.712], [9.891, 3.04, 25.24], [6.34, 7.26, 21.152], [7.848, 6.045, 15.387], [6.435, 3.632, 19.679], [2.891, 4.473, 23.712], [9.86, 9.993, 21.567], [2.898, 8.292, 25.233], [9.772, 8.682, 19.906], [9.898, 0.6, 25.191], [9.844, 3.478, 19.726], [10.045, 4.707, 21.422], [2.892, 3.041, 25.239], [2.898, 9.724, 23.708], [8.15, 0.626, 23.234], [4.646, 5.877, 23.227], [6.348, 4.746, 21.523], [1.143, 1.888, 24.811], [2.899, 0.6, 25.176], [8.16, 4.697, 19.741], [4.63, 7.315, 19.224], [1.133, 2.425, 19.82], [4.706, 0.757, 21.122], [6.394, 4.473, 23.714], [8.141, 3.349, 23.42], [1.141, 7.139, 24.811], [6.883, 2.027, 15.634], [4.887, 0.872, 14.44], [8.142, 5.876, 23.23], [1.132, 6.175, 21.135], [8.025, 9.963, 19.562], [2.896, 9.996, 21.429], [1.14, 0.63, 23.23], [0.634, 7.202, 19.397], [6.401, 9.725, 23.709], [8.168, 6.136, 21.148], [7.632, 10.11, 16.572], [8.427, 7.86, 16.393], [10.316, 6.655, 16.396], [3.032, 9.489, 13.095], [6.192, 6.72, 13.871], [8.065, 2.316, 18.931], [0.912, 2.775, 16.647], [2.202, 8.227, 17.739], [4.549, 2.073, 19.371], [8.472, 4.153, 14.795], [7.02, 8.376, 14.821], [0.228, 6.695, 14.215], [2.733, 2.809, 17.846], [3.363, 5.124, 15.028], [2.404, 0.627, 13.95], [9.182, 9.306, 12.196], [6.654, 7.626, 17.618], [5.096, 6.27, 15.56], [4.83, 1.341, 16.907], [5.19, 6.021, 17.57], [8.381, 1.401, 17.148], [8.256, 7.389, 19.564], [8.405, 0.37, 14.005], [3.07, 8.813, 19.584], [0.996, 9.888, 19.604], [1.656, 5.03, 19.522], [1.814, 0.783, 15.939], [9.736, 8.623, 14.732], [2.911, 4.77, 21.642], [9.825, 8.894, 17.705], [1.063, 9.954, 17.428], [6.724, 10.326, 14.755], [2.881, 0.216, 18.359], [4.487, 5.495, 13.17], [0.083, 4.174, 17.88], [2.113, 6.595, 14.518]]}, "run_times": ["melt and quench of 2 cells with the learned potential PET-MAD, 64 runs (180 atoms): 3,702 to 5,894 s each on 4 vCPUs (AMD EPYC, Intel Xeon).", "r²SCAN relaxation, 128 runs (180 atoms): 91 to 1,520 s each on 16 vCPUs (AMD EPYC, Intel Xeon).", "HSE06 single point, 4 runs (180 atoms): 464 to 622 s each on 16 vCPUs (AMD EPYC)."]}